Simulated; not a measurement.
{"material": "amorphous Ga₁₃Se₅₅Te₃₂", "nominal_atomic_percent": {"Ga": 13.0, "Se": 55.0, "Te": 32.0}, "how_its_cells_were_made": "A learned potential (a NEP) cooled 6 melts of about 100 atoms (starting temperature 1200 K) at 0.7 K/ps, under 0.3 GPa, and another, PET-MAD, annealed them. VASP, in r²SCAN+rVV10 without spin, then relaxed each glass's atoms and volume at 0 K. The melts were cooled under a load, which was chosen to bring six trial glasses near their measured densities. So fast a quench leaves more disorder than a real glass has, and the composition may really crystallise or unmix.", "cell": "Number 6 of 6. One cell's values scatter about the glass's.", "atoms_in_the_cell": {"Ga": 14, "Se": 56, "Te": 32}, "structure": {"method": "A learned potential's quench, last relaxed in r²SCAN+rVV10 by our DFT code.", "cubic_cell_side_angstrom": 14.725, "positions_angstrom": {"Ga": [[5.96, 4.26, 0.69], [0.01, 3.96, 7.09], [13.19, 0.64, 5.77], [0.66, 0.48, 8.92], [8.68, 0.12, 1.91], [3.73, 6.03, 2.15], [2.98, 5.35, 13.39], [2.72, 2.53, 1.26], [6.01, 3.59, 11.76], [12.1, 1.93, 8.94], [7.08, 2.4, 7.71], [6.09, 13.47, 3.09], [12.22, 4.75, 10.21], [8.71, 3.63, 9.91]], "Se": [[10.97, 12.05, 14.54], [1.48, 6.6, 1.63], [8.78, 4.09, 7.58], [9.82, 1.98, 0.87], [0.73, 1.46, 2.23], [11.1, 10.37, 12.82], [6.24, 2.52, 13.86], [11.23, 6.36, 3.03], [7.93, 0.16, 7.68], [7.16, 13.24, 0.96], [8.13, 7.81, 4.71], [11.63, 0.08, 7.52], [7.47, 5.45, 11.02], [14.31, 4.53, 11.39], [13.06, 11.14, 0.83], [13.92, 1.54, 10.45], [5.7, 12.04, 8.05], [3.65, 13.87, 2.56], [8.4, 8.1, 14.48], [0.52, 1.56, 6.7], [14.41, 14.38, 13.58], [3.84, 11.21, 4.85], [0.78, 8.81, 9.0], [10.64, 13.56, 2.58], [4.23, 0.68, 0.74], [7.28, 0.75, 3.84], [13.27, 7.23, 14.37], [5.12, 2.87, 6.53], [12.08, 2.15, 4.23], [6.41, 9.87, 8.56], [7.93, 5.38, 1.44], [2.05, 7.45, 12.61], [0.6, 10.76, 12.59], [4.41, 3.73, 2.59], [4.47, 7.36, 4.06], [1.42, 5.07, 8.68], [10.77, 2.84, 10.84], [13.3, 7.02, 6.47], [13.46, 13.24, 4.73], [8.88, 9.51, 12.67], [0.01, 12.87, 8.68], [10.07, 6.55, 5.08], [6.13, 11.48, 4.44], [7.02, 12.31, 11.74], [4.85, 6.3, 14.61], [11.13, 6.73, 11.04], [12.38, 4.11, 7.8], [2.96, 0.88, 9.51], [12.38, 8.47, 2.85], [6.95, 1.95, 10.24], [2.52, 11.48, 11.45], [2.82, 10.6, 0.92], [3.56, 12.08, 7.12], [3.68, 4.18, 11.29], [0.92, 4.78, 4.98], [1.49, 3.87, 14.46]], "Te": [[2.73, 5.9, 6.68], [12.2, 5.01, 14.58], [10.97, 10.21, 4.87], [6.39, 5.93, 5.07], [8.89, 13.59, 12.95], [9.72, 8.53, 8.29], [9.94, 5.66, 13.09], [6.87, 9.38, 1.46], [0.48, 12.22, 6.31], [14.37, 7.07, 11.92], [14.35, 8.59, 4.78], [5.27, 14.17, 11.74], [2.64, 0.52, 4.62], [9.27, 11.44, 3.12], [14.23, 13.31, 1.24], [3.22, 13.21, 13.26], [13.94, 3.4, 3.05], [4.54, 0.33, 6.51], [2.06, 8.73, 6.91], [12.68, 8.63, 8.35], [4.2, 7.07, 10.01], [9.33, 3.67, 2.69], [9.33, 0.21, 5.59], [5.59, 9.33, 10.9], [4.99, 10.22, 14.38], [10.44, 11.22, 9.91], [9.4, 11.04, 7.15], [10.6, 13.88, 10.81], [2.66, 1.75, 11.86], [13.62, 12.57, 12.0], [6.32, 5.97, 8.61], [1.9, 8.9, 2.65]]}}, "density": {"method": "The volume that VASP's r²SCAN+rVV10 gave after the learned potential's quench.", "known_error": "It was about 4% under the measured density in 32 chalcogenide glasses and films.", "g_per_cm3": 4.93}, "thermal_conductivity": {"method": "Calculated by the harmonic theory of Allen and Feldman, in r²SCAN+rVV10 without spin, by our plane-wave PAW DFT code. That relaxed the cell's atoms again at its volume, to 0.003 eV/Å, and found its force constants by perturbation theory, at 420 eV and Γ. They were interpolated to 4×4×4 wavevectors. The long-ranged forces of the Born charges are left out in this cell, where the filled and empty levels at that k-point, which may be a defect's, lie within 0.5 eV, and the levels there are smeared by 0.05 eV. A mode's diffusivity sums its couplings to the others by the heat flux, and we gave that sum's delta function a Gaussian's standard deviation of 0.32 meV, which is four spacings of the lower half of the modes. The modes have Bose–Einstein statistics, and the structure is frozen at every temperature. Anharmonicity, the long free paths of sound waves, any electrons' heat and a film's interfaces are left out.", "known_error": "It usually reads low, and it failed its check on changes. For about 35 chalcogenide glasses and films at room temperature, it gave a median of about 0.75 of the measured value, and 0.6 to 1.15 for eight in ten. Most bulk selenides read about 0.7, as did Ge₂Sb₂Te₅, the best-measured film, while one laboratory's films and two Te-rich glasses mostly read high. It followed the changes among bulk Ge–Ga–Se glasses, but among like tellurides it did worse than assuming none. Other temperatures are unchecked, and many such glasses soften or crystallise below 600 K.", "at_300_k_w_per_m_k": 0.135, "along_x_y_and_z_at_300_k_w_per_m_k": [0.158, 0.11, 0.136], "by_temperature_w_per_m_k": {"100 K": 0.125, "150 K": 0.131, "200 K": 0.133, "250 K": 0.134, "300 K": 0.135, "400 K": 0.135, "500 K": 0.136, "600 K": 0.136}}, "run_times": ["r²SCAN+rVV10 relaxation, perturbation theory and Allen–Feldman sums in our DFT code (102 atoms): 3,962 s on 16 vCPUs (AMD EPYC)."]}